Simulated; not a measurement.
{"formula": "Y2Rh3Si5", "space_group": "C2/c", "property": "orbital make-up of the electronic states", "method": {"name": "r²SCAN, with Löwdin's projections of the states", "program": "our DFT code", "known_error": "In our tests on 61 crystals, our DFT code and VASP agreed within 0.05 eV on a centre and 1 point on a share nine times in ten, but another choice of orbitals often changes a share by 10 to 60% of itself, and typically moves a centre by 0.1 eV, or by 0.3 for an early metal's d and 0.7 for a metal's p."}, "notes": ["Our DFT code projects the states on free atoms' orbitals, made orthogonal by Löwdin's method, and our own script averages over energy, so counts and shares are approximate.", "A shell's centre is the mean energy of the middle 80% of its filled states, over all its element's atoms, and its marks are the means around their 10% and 90% points. Its count includes its share of the bonds, so a formally empty shell has one too.", "Energies are from the Fermi level, and states are counted down to −12 eV, or −17 for Y 4d and Si 3p. A shell may have gaps between its marks, so its centre is a mean and needn't be a level. Weight in a distant band can pull a mark far out, and the centre too.", "Densities of states are of both spins, and are converged to about 5%, except beside narrow peaks and in dips. Those at the Fermi level are averaged over about 0.1 eV, so beside a steep edge they take in its tail.", "The rest of the states lies in shells that aren't named, such as most elements' outer s, or in no orbital, as between the atoms. Most metals' empty p shells aren't projected on, so their neighbours' counts and shares take in part of that weight.", "The d shell of Y is wide enough to take in part of the neighbours' states, so its weight in the filled states and at the Fermi level can be too high."], "structure": {"cell": {"a": 11.082, "b": 11.755, "c": 5.67, "beta": 118.24}, "sites": [["Y", "8f", 0.2327, 0.1337, 0.2382], ["Rh", "4e", 0, 0.5021, 0.25], ["Rh", "8f", 0.1013, 0.1394, 0.6259], ["Si", "4e", 0, 0.0113, 0.25], ["Si", "4e", 0, 0.2755, 0.25], ["Si", "4e", 0, 0.7115, 0.25], ["Si", "8f", 0.1609, 0.3953, 0.1604]], "relaxed_in": "r²SCAN", "starting_structure": "a calculated one from the Materials Project"}, "values": {"filled_shells": {"Y 4d": {"electrons_per_atom": 2.2, "centre_eV": -3.04, "lower_mark_eV": -8.2, "upper_mark_eV": -0.6}, "Rh 4d": {"electrons_per_atom": 8.4, "centre_eV": -3.62, "lower_mark_eV": -5.9, "upper_mark_eV": -1.7}, "Si 3p": {"electrons_per_atom": 2.8, "centre_eV": -4.15, "lower_mark_eV": -8.0, "upper_mark_eV": -1.1}}, "states_at_the_fermi_level_per_eV_per_atom": 0.38, "mean_states_per_eV_per_atom_in_ranges_from_the_fermi_level": {"−1.5 to 0 eV": 0.39, "−0.3 to 0 eV": 0.34, "0 to 0.3 eV": 0.4, "0 to 1.5 eV": 0.31}, "shares_at_the_fermi_level_percent": {"Rh 4d": 38, "Si 3p": 29, "Y 4d": 23, "the rest": 10}, "states_at_the_fermi_level_per_eV_per_atom_of_its_element": {"Y 4d": 0.45, "Rh 4d": 0.48, "Si 3p": 0.22}}, "ground_state": {"method": "r²SCAN", "program": "our DFT code", "energy_above_hull_meV_per_atom": 0, "magnetic_order": "none"}, "notes_on_the_results": {"notes": ["Within 1.5 eV of the Fermi level the density of states, per eV and atom and averaged over about 0.1 eV, is highest (0.55) at −1.20 eV. Within 1.5 eV of the Fermi level it is lowest (0.22) at +0.55 eV."]}, "run_times": {"this_property": ["Our DFT code, r²SCAN single point with density of states (20 atoms, 175 k-points, 1,053-point k-mesh for the density of states): 57 s on 16 vCPUs (AMD EPYC)."]}}